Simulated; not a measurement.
{"formula": "MgAgP", "space_group": "F-43m", "property": "spin–orbit splittings at the band edges", "method": {"name": "r²SCAN with spin–orbit coupling", "program": "dft", "known_error": "In our tests on 11 semiconductors with no atom heavier than tellurium, r²SCAN's split-off energies were typically 5% under the measured ones (in Carrier and Wei, arXiv:cond-mat/0403409), while its gaps are usually too narrow, and its spin splittings have had only one test against measurement (Sakano et al., arXiv:1205.3005)."}, "notes": ["The bands, and so the gap, were made self-consistent with spin–orbit coupling, with no atom moved."], "caution": "The crystal's structure or ground state is in some doubt; see the notes after the results.", "structure": {"cell": {"a": 6.103}, "sites": [["Mg", "4a", 0, 0, 0], ["Ag", "4b", 0.5, 0.5, 0.5], ["P", "4c", 0.25, 0.25, 0.25]], "relaxed_in": "r²SCAN", "starting_structure": "a calculated one from the Alexandria database"}, "values": {"r²SCAN_gap_without_the_coupling_eV": 0.47, "r²SCAN_gap_with_the_coupling_eV": 0.43, "valence_top_at": "Γ", "conduction_bottom_at": "Γ", "valence_split_off_energy_eV": 0.057, "valence_spin_splitting_meV": 0, "valence_spin_splitting_coefficient_α_eV_Å": "under 0.05", "conduction_spin_splitting_meV": 0, "conduction_spin_splitting_coefficient_α_eV_Å": "under 0.05"}, "ground_state": {"method": "r²SCAN", "program": "dft", "energy_above_hull_meV_per_atom": 73, "magnetic_order": "none"}, "notes_on_the_results": {"notes": ["Without the coupling, the valence edge at Γ is a threefold level. With it, the edge there is twofold, counting spins, and a fourfold level lies 57 meV lower, which is the split-off energy. The coupling has the reverse of its sign in p orbitals, so papers often give this energy a minus sign.", "Without the coupling, the conduction edge isn't a threefold level that lies clear of the other bands, so it gets no split-off energy.", "Spins at the valence edge: the band's two branches lie within 1 meV of each other. Near Γ they have no splitting that is linear in k, or one with a coefficient under 0.05 eV Å.", "Spins at the conduction edge: the band's two branches lie within 1 meV of each other. Near Γ they have no splitting that is linear in k, or one with a coefficient under 0.05 eV Å.", "The remaining notes are on the crystal's structure and ground state.", "In r²SCAN, a gap as narrow as this crystal's is often half the real one, or less."]}, "run_times": {"this_property": ["r²SCAN+SOC single point with band energies (3 atoms, 7×7×7 k-mesh, with a search for the band edges over many further k-points): 13 s on 4 vCPUs (AMD EPYC)."]}}